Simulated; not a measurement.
{"formula": "Ta4AlC3", "space_group": "P6_3/mmc", "property": "relaxed structure and formation energy", "method": {"name": "r²SCAN", "program": "dft", "known_error": "On alloys and other crystals with few anions or none in our tests, it missed measured formation enthalpies by 0.05 eV per atom and volumes by 1.5% on average. Its competing phases and elements may have used one too. Put on one zero, their energies agreed within 0.13 meV per atom in nine of ten, but about one magnetic run in fifty ended in another state."}, "notes": ["A learned potential took the relaxation's first steps, and DFT finished it. No distortion of lower symmetry was looked for, except any that an order of spins or orbitals brings, so the crystal may be unstable against one.", "The values with spin–orbit coupling rest on a further run, with no atom moved. All the others leave it out.", "The hull is built from a list of measured and predicted phases of these elements, in the same method. Most of those were relaxed by a learned potential and then loosely by DFT, which in a few left the potential's cell as it was.", "In our tests the cohesive energies of 22 transition metals missed by 0.4 eV per atom on average, and a compound carries its elements' errors in proportion.", "The states at the Fermi level are averaged over about 0.1 eV.", "A label such as Ta1 counts that element's sites, in the structure's order.", "The formation energy is relative to bcc Ta, fcc Al and graphite."], "caution": "Some of these results are doubtful; see the notes after them.", "structure": {"cell": {"a": 3.125, "c": 24.167}, "sites": [["Ta", "4e", 0, 0, 0.1574], ["Ta", "4f", "1/3", "2/3", 0.0553], ["Al", "2c", "1/3", "2/3", 0.25], ["C", "2a", 0, 0, 0], ["C", "4f", "1/3", "2/3", 0.6079]], "relaxed_in": "r²SCAN", "before_relaxation": {"source": "a measured one from the Crystallography Open Database", "space_group": "P6_3/mmc", "cell": {"a": 3.112, "c": 24.111}, "sites": [["Ta", "4e", 0, 0, 0.158], ["Ta", "4f", "1/3", "2/3", 0.0548], ["Al", "2c", "1/3", "2/3", 0.25], ["C", "2a", 0, 0, 0], ["C", "4f", "1/3", "2/3", 0.6079]]}}, "values": {"formation_energy_eV_per_atom": -0.658, "energy_above_hull_meV_per_atom": 4, "cohesive_energy_eV_per_atom": 7.94, "band_gap_eV": 0.0, "states_at_fermi_level_per_eV_per_atom": 0.35, "unenhanced_sommerfeld_coefficient_mJ_per_K2_per_mol_of_atoms": 0.83, "density_g_per_cm3": 12.78, "volume_Å3_per_atom": 12.78, "magnetic_order": "none", "formation_energy_with_spin_orbit_eV_per_atom": -0.655, "band_gap_with_spin_orbit_eV": 0.0, "states_at_fermi_level_with_spin_orbit_per_eV_per_atom": 0.34, "dimensions_of_bonding": 3, "is_polar": false, "nearest_neighbours_Å": {"Ta–C": 2.16, "Ta–Al": 2.87}, "neighbours": {"Ta1": "3 C at 2.16 Å, 3 Al at 2.87 Å and 9 Ta (3 at 3.06 and 6 at 3.13 Å)", "Ta2": "6 C (3 at 2.21 and 3 at 2.24 Å) and 12 Ta (3 at 3.06, 6 at 3.13 and 3 at 3.22 Å) [TaC₆ octahedron]", "Al": "6 Ta at 2.87 Å and 6 Al at 3.13 Å [anticuboctahedron]", "C1": "6 Ta at 2.24 Å", "C2": "6 Ta (3 at 2.16 and 3 at 2.21 Å)"}, "lowest_mixture_of_other_formulas": [{"formula": "Ta6C5", "space_group": "P3_112", "share_of_atoms": 0.688, "formation_energy_eV_per_atom": -0.718, "structure_is_by_analogy": true}, {"formula": "Ta3AlC2", "space_group": "P6_3/mmc", "share_of_atoms": 0.188, "formation_energy_eV_per_atom": -0.653, "structure_is_from": "the Materials Project"}, {"formula": "TaAl3", "space_group": "I4/mmm", "share_of_atoms": 0.125, "formation_energy_eV_per_atom": -0.369, "structure_is_from": "the Materials Project"}], "energy_above_that_mixture_meV_per_atom": 4}, "measured": ["Measured at an unlisted temperature: a = 3.112 Å and c = 24.111 Å (Etzkorn et al., Inorganic Chemistry, 2007; COD 4307746). The relaxed volume is 1.1% larger. In the measured cell, the relaxed fractional coordinates put every atom within 0.02 Å of its measured place.", "Measured: band gap 0 eV (β, metallic, no gap).", "Measured: density 12.9 g/cm³ (α (413 MAX phase), theoretical density from lattice parameters).", "Measured: density 13.2 g/cm³ (β, 413 MAX phase).", "Measured: density 13.36 g/cm³ (β, 413 MAX phase, theoretical density from lattice parameters).", "Measured: volume 12.64 Å³/atom (293 K, diffraction)."], "notes_on_the_results": {"notes": ["Through its 3 C, Ta1 shares edges with 3 Ta, and corners with 9 Ta (Ta–C–Ta 92 to 178°). Through its 6 C, Ta2 shares edges with 12 Ta, and corners with 6 Ta (Ta–C–Ta 178 to 180°). That count leaves out Al.", "Learned potentials relaxed some other structures of this formula and put them higher, and DFT didn't calculate them, so one may still be lower.", "The relaxed crystal is itself among the listed phases, one from the Materials Project, and the Materials Project or the COD lists a sample in its space group.", "No lower state came from starting with parallel spins."]}, "run_times": {"relaxation_and_ground_state": ["r²SCAN single point, 3 runs (16 atoms): from 7 s (242 k-points, light settings) to 38 s (242 k-points, spin-polarised, light settings) on 4 vCPUs (Intel Xeon), summing to 57 s.", "r²SCAN single point (16 atoms, 242 k-points, spin-polarised, light settings): 3 s on one H100 GPU.", "r²SCAN single point (16 atoms, 512 k-points): 6 s on 16 vCPUs (AMD EPYC).", "r²SCAN relaxation (16 atoms, 288 k-points, 5 steps): 11 s on 4 vCPUs (AMD EPYC 9R45).", "r²SCAN single point with band energies (16 atoms, 338 k-points, bands at 116 k-points): 6 s on 16 vCPUs (AMD EPYC).", "r²SCAN single point with density of states (16 atoms, 162 k-points, 1,296-point k-mesh for the density of states): 36 s on 4 vCPUs (Intel Xeon).", "r²SCAN+SOC single point with density of states (16 atoms, 162 k-points, 1,296-point k-mesh for the density of states): 18 s on 16 vCPUs (AMD EPYC).", "Together these used 15 vCPU-minutes and 3 s of an H100."]}}